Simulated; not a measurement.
{"formula": "CsUOBr4", "space_group": "C2/m", "property": "Bader charges", "method": {"name": "r²SCAN+rVV10, with Bader's analysis of the density", "program": "our DFT code", "known_error": "In our tests on over 100 crystals, our DFT code's and VASP's mean charges of an element differed by 0.01 e in the median, and by about 0.3 e at most, in perchlorates, where our DFT code's match a calculation with all the electrons."}, "notes": ["A Bader charge is not an oxidation state: in a salt it's usually smaller, and in an alloy it also counts how the atoms share the space.", "Our own script averages the atoms' charges, and gives any maximum of the density on a bond between two like atoms of a non-metal or metalloid to those atoms.", "The values leave out spin–orbit coupling.", "The remaining notes are on the crystal's structure and ground state.", "A partly filled 5f shell has several states in r²SCAN, and a calculation can end in one that is up to 0.1 eV per atom above the lowest, with another gap and another ranking of the magnetic orders.", "The ground state's moments on uranium are the spins alone, without the orbital moments that spin–orbit coupling brings. The real moments on uranium, and their order, may be quite different, or they may vanish.", "r²SCAN puts the filled 5f levels of uranium too high and the empty ones too low, so the real gap may be much wider than r²SCAN's, as it was by 1.5 to 2 eV in our tests of three dioxides.", "With spin–orbit coupling a gap in r²SCAN+rVV10 is usually too narrow, so it needn't be nearer the real one than the gap without.", "r²SCAN+rVV10 can choose the wrong magnetic order, or give one to a crystal that really has none."], "caution": "The crystal's structure or ground state is in some doubt; see the notes after the results.", "values": {"mean_charges_e": {"Cs": 0.84, "U": 2.54, "O": -1.09, "Br": -0.57}, "mean_basin_volumes_Å3": {"Cs": 36.7, "U": 17.7, "O": 16.2, "Br": 38.1}}, "structure": {"cell": {"a": 13.306, "b": 4.13, "c": 8.635, "beta": 109.97}, "sites": [["Cs", "2a", 0, 0, 0], ["U", "2d", 0, 0.5, 0.5], ["O", "2c", 0, 0, 0.5], ["Br", "4i", 0.3535, 0, 0.6558], ["Br", "4i", 0.3438, 0, 0.1938]], "relaxed_in": "r²SCAN+rVV10", "starting_structure": "a guess, made by putting other elements into another crystal's structure, and relaxing or resizing it with learned potentials"}, "ground_state": {"method": "r²SCAN+rVV10", "program": "our DFT code", "energy_above_hull_meV_per_atom": 0, "magnetic_order": "antiferromagnetic"}, "notes_on_the_results": {"notes": ["The remaining notes are on the crystal's structure and ground state.", "The crystal's strongest bonds, judged by their lengths, formed layers before its relaxation, and now form a three-dimensional network."]}, "run_times": {"this_property": ["Our DFT code, r²SCAN+rVV10 single point with Bader charges (14 atoms, 96 k-points, spin-polarised): 1.8 min on 16 vCPUs (Intel Xeon)."]}}